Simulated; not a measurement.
{"formula": "Rb2NaAmBr6", "space_group": "Fm-3m", "property": "magnetic ordering temperature, exchange couplings and magnons", "method": {"name": "r²SCAN+rVV10 fit to collinear orders' energies, with a classical Monte Carlo", "program": "The DFT code and UppASD 6.0.2", "known_error": "Our tests had too few crystals with such spins to give its error."}, "notes": ["These values belong to the calculated collinear order, which may well not be the real one, and another order would have others.", "The couplings are from the energies of collinear orders, with the relaxed crystal held. 8 runs were made, in cells of up to 40 atoms. The k-meshes have 16 to 36 points. The order's distortion, which is averaged out of the structure, is left out of these runs too. It lowers the calculated order, so the model can understate that order's stability and its ordering temperature.", "The Curie–Weiss temperature is much rougher than an ordering temperature, and can have the wrong sign where couplings compete.", "With the same couplings, quantum spins S would have mean-field and Curie–Weiss temperatures (S + 1)/S times as large as these classical ones.", "The remaining notes are on the crystal's structure and ground state.", "Nearly all the compounds of Am from which the hull is built are copies of like elements' compounds, so a missing competing phase is likelier than usual.", "A partly filled 5f shell has several states in r²SCAN, and a calculation can end in one that is up to 0.1 eV per atom above the lowest, with another gap and another ranking of the magnetic orders. In our tests against measurement, r²SCAN bound trivalent americium too weakly, by about 0.8 eV for each Am atom, and tetravalent by 0.4. So it can make americium divalent where it really isn't.", "The ground state's moments on americium are the spins alone, without the orbital moments that spin–orbit coupling brings. In trivalent americium, the usual kind, the orbital moment cancels the spin, so americium may really have no moment.", "r²SCAN puts the filled 5f levels of americium too high and the empty ones too low, so the real gap may be much wider than r²SCAN's, as it was by 1.5 to 2 eV in our tests of three dioxides.", "With spin–orbit coupling a gap in r²SCAN+rVV10 is usually too narrow, so it needn't be nearer the real one than the gap without.", "r²SCAN+rVV10 can choose the wrong magnetic order, or give one to a crystal that really has none."], "caution": "Some of these results are doubtful; see the notes after them.", "values": {"curie_temperature_K": null}, "structure": {"cell": {"a": 11.258}, "sites": [["Rb", "8c", 0.25, 0.25, 0.25], ["Na", "4a", 0, 0, 0], ["Am", "4b", 0.5, 0.5, 0.5], ["Br", "24e", 0.249, 0, 0]], "relaxed_in": "r²SCAN+rVV10", "starting_structure": "a guess, made by putting other elements into another crystal's structure, with its cell estimated from like compounds, by learned potentials and a fit to DFT's volumes"}, "ground_state": {"method": "r²SCAN+rVV10", "program": "dft", "energy_above_hull_meV_per_atom": 59, "magnetic_order": "ferromagnetic", "kind_of_order_is_decided_in_this_method": false}, "notes_on_the_results": {"notes": ["The fit is too poor for any of the figures below to be given as a value. Such a misfit comes from couplings of more than two spins, from orbitals that are filled differently in different orders, or from longer couplings than could be fitted.", "They are fitted to E = −Σ J e·e over pairs of unit vectors, so a positive J favours parallel spins. There is 1 coupling, out to 8.0 Å, which takes in those of longer bonds. The fit misses the energies by 50 meV per spin, where those energies span 96 meV per spin. The spins are Am 6.0 μB, by the orders' net moments. Spin–orbit coupling is left out, and the functional describes the f moments of Am badly, so what follows may be far from the truth.", "The chief couplings in meV, each with the first atom's number of such neighbours: Am–Am +2.71 (12 at 7.96 Å).", "All of one atom's couplings add up to: Am +32.5 meV.", "In the model this order is stable against every small turn, so no spiral, canting or other order lies lower.", "In a classical Monte Carlo (UppASD) it orders at 100 K, against 126 K in mean field. The Curie–Weiss temperature is +126 K for these classical spins.", "Magnons, by UppASD's linear spin-wave theory without anisotropy: their band is 14 meV wide, and the stiffness D of ħω = Dq² is 114 meV Å². That is an exchange stiffness A of 0.77 pJ/m.", "The remaining notes are on the crystal's structure and ground state.", "The magnetic order is undecided, since the lowest states are too close to rank with confidence.", "A distortion to a lower symmetry strains the crystal by up to 1.5%, which is averaged out in the structure that is given."]}, "run_times": {"this_property": ["r²SCAN+rVV10 single point, 8 runs (spin-polarised): from 22 s (20 atoms, 36 k-points) to 6.7 min (40 atoms, 16 k-points) on 16 vCPUs, summing to 15 min.", "UppASD, classical Heisenberg Monte Carlo temperature scan with the model's ground state and spin waves (1 spin and 6 couplings per cell, supercells of some thousands of spins): 23 s on 16 vCPUs (AMD EPYC).", "Together these used 4.1 vCPU-hours."]}}